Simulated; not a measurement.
{"formula": "YAl3N4", "space_group": "Cm", "property": "a dopant's or impurity's charge states, levels and formation energy", "of": {"defect": "Er on Al's site", "site": ["Al", "2a", 0.2359, 0, 0.8852]}, "series": ["Guests on Al's site in YAl3N4 (Cm)", "Er on Al's site in different crystals"], "results": {"r²SCAN": {"method": {"name": "r²SCAN supercell at one k-point, searched from several starting structures in PBEsol, corrected for its size, and set against HSE06's band edges, with the energies of the states that are stable or nearly so from a larger supercell of 144 atoms, with the 4f electrons of Er held in the core, as many as Er³⁺ has", "program": "VASP 6.6.1 for the supercells and the alignment of the band edges, and our DFT code for the host's permittivities, gap in HSE06 and competing phases, with our own scripts for the search, the relaxations and the size correction", "known_error": "As it's run here, against 16 measured levels of s and p elements on a site (12 in Si or Ge), this method was 0.09 eV off on average, or 7% of the gap (34% at worst), where guessing mid-gap is 31% off. That passed our mark. It gave no value for 2 more. The tests of the method as it's run here weren't blind: the calculation, and our rules for which values count, were refined after results on those cases had been seen, though nothing was fitted to them. Any level at which the 4f shell of Er gains or loses an electron is missing, and so is any charge that needs one. Formation energies were checked only for 8 interstitial 3d metals in Si, and were 0.43 eV (16%) from measured ones on average, and mostly too low.", "formation_energies": "They are VASP's, all raised by 0.19 eV, which is our DFT code's difference from it on single points at a charge of 0, each with its own elements. That is because VASP's PAW files here are lighter."}, "values": {"host_band_gap_in_HSE06_eV": 3.71, "stable_charges": [0], "transition_levels": [], "formation_energy_with_fermi_level_at_valence_band_top_eV": {"0": -0.41, "-1": 3.81}, "formation_energy_with_fermi_level_in_mid_gap_eV": -0.41, "growth_for_these_energies": {"chemical_potentials_from_elements_at_0_K_eV": {"Er": 0.0, "Al": 0.0}}}, "bader_charges": {"method": "Bader's partition of r²SCAN's density in our DFT code, on VASP's structures and spins, in units of e. They are usually much smaller than formal charges.", "by_the_cell's_charge": {"0": {"guest": 1.9, "atom_that_it_replaces": 2.47, "nearest_neighbours": [{"element": "N", "count": 4, "mean_charge": -2.24, "in_the_perfect_crystal": -2.39}]}}}, "second_code": {"method": "Our DFT code repeated the stable states in r²SCAN as single points on VASP's structures and spins, with its own PAW files and its own energies of the elements. It then searched each for a lower electronic state, with the spin free and the atoms held. The structures, the band edges, any change in a larger supercell and any hydrogen-like estimate are taken from the first calculation, so those aren't checked. For a localised carrier only the closed shell at its structure was repeated, since its energy is taken from that.", "formation_energy_from_the_elements_in_mid_gap": {"VASP_eV": -0.61, "dft_eV": -0.41, "difference_as_percent": 32.0}, "search_by_charge": {"0": "It found no state more than 0.05 eV lower."}}}, "HSE06": {"method": {"name": "HSE06 supercell at one k-point, with the atoms relaxed from where r²SCAN left them after a search in PBEsol, and also from where the other hybrid did, and corrected for its size, with r²SCAN's changes of energy in a larger supercell of 144 atoms, with the 4f electrons of Er held in the core, as many as Er³⁺ has", "program": "Our DFT code, after the semilocal runs in VASP 6.6.1, with our own scripts for the search, the relaxations and the size correction", "known_error": "As it's run here, against 18 measured levels of s and p elements on a site (13 in Si or Ge), this method was 0.08 eV off on average, or 9% of the gap (36% at worst), and mostly too high, where guessing mid-gap is 32% off. That passed our mark. The tests of the method as it's run here weren't blind: the calculation, and our rules for which values count, were refined after results on those cases had been seen, though nothing was fitted to them. Any level at which the 4f shell of Er gains or loses an electron is missing, and so is any charge that needs one."}, "values": {"host_band_gap_eV": 3.73, "stable_charges": null, "transition_levels": [{"charges": "+1/0", "above_valence_band_eV": null, "below_conduction_band_eV": null}]}}, "DD-RSH-CAM": {"method": {"name": "DD-RSH-CAM supercell at one k-point, with the atoms relaxed from where r²SCAN left them after a search in PBEsol, and corrected for its size, with r²SCAN's changes of energy in a larger supercell of 144 atoms, with the 4f electrons of Er held in the core, as many as Er³⁺ has", "program": "Our DFT code, after the semilocal runs in VASP 6.6.1, with our own scripts for the search, the relaxations and the size correction", "known_error": "As it's run here, against 16 measured levels of s and p elements on a site (13 in Si or Ge), this method was 0.10 eV off on average, or 10% of the gap (42% at worst), and mostly too high, where guessing mid-gap is 31% off. That passed our mark. It gave no value for 2 more. The tests of the method as it's run here weren't blind: the calculation, and our rules for which values count, were refined after results on those cases had been seen, though nothing was fitted to them. Any level at which the 4f shell of Er gains or loses an electron is missing, and so is any charge that needs one."}, "values": {"host_band_gap_eV": 4.26, "stable_charges": null, "transition_levels": [{"charges": "+1/0", "above_valence_band_eV": null, "below_conduction_band_eV": null}]}}}, "agreement": "This defect has settled charges or levels only in r²SCAN, so no other functional confirms them.", "formation_energy_from_the_elements_in_mid_gap": {"about": "The guest comes from its element at 0 K, and any atom that it replaces returns to its own, so no compound limits their chemical potentials. The Fermi level is in the middle of HSE06's gap, and each method has its own lowest charge there. The elements have r²SCAN's structures and magnetic orders in each method, but for weak moments and moves worth under 0.05 eV, and any change that r²SCAN found in a larger supercell is added in each. Unless it's noted otherwise, the r²SCAN and rev-vdW-DF2 values are VASP's, shifted by our DFT code's difference from it on single points in r²SCAN. The HSE06 value comes from the same code and supercells as its levels, with no dispersion forces. The rev-vdW-DF2 value comes from single points in VASP on r²SCAN's structures and spins, at each charge within 0.5 eV of the lowest in r²SCAN. HSE06's and rev-vdW-DF2's formation energies haven't been checked against measurements. The 4f electrons of Er are held in the core, in the metal too, which may move all these values alike by some tenths of an eV.", "r²SCAN": {"program": "VASP, shifted towards our DFT code", "charge": 0, "energy_eV": -0.41}, "HSE06": {"program": "our DFT code", "charge": 0, "energy_eV": -0.36, "by_charge_with_fermi_level_at_valence_band_top_eV": {"0": -0.36}}, "rev-vdW-DF2": {"program": "VASP, shifted towards our DFT code", "charge": 0, "energy_eV": -0.15}, "agreement": {"on_the_sign": "they agree", "spread_eV": 0.26, "spread_as_percent_of_the_mean_size": 85}}, "explaining_quantities": {"about": "These are for the first supercell, and the charges that came out stable, except those whose energy is only an estimate. Each functional relaxes from the last one's structure, and stops once it's predicted to gain under 8 meV more (16 in r²SCAN, after its first step), so distances may be a few hundredths of an Å off its own minimum, or still the last one's. One k-point can split bonds that should be equal, by as much as 6% for a soft centre in a narrow gap, and so a splitting of that size doesn't show a real distortion. A guest's move off its site may be false too. Orbitals are Kohn–Sham ones at the supercell's one k-point, which misses the band edges, and count from that functional's own valence-band top with no correction for the cell's charge, so they aren't transition levels. The nearest atoms needn't all be bonded.", "host_band_edges_on_r²SCAN's_structure_with_the_mean_potentials_aligned": {"r²SCAN": {"valence_band_top_eV": 0.0, "conduction_band_bottom_eV": 2.99}, "HSE06": {"valence_band_top_eV": -0.67, "conduction_band_bottom_eV": 3.04}}, "host_static_permittivity_in_r²SCAN_principal_values": [9.7, 9.8, 11.6], "r²SCAN": {"moments_and_shares": "within VASP's atomic spheres", "nearest_atoms_of_the_replaced_atom_Å": {"N": [1.91, 1.93, 1.93, 2.06]}, "by_charge": {"+1": {"is_settled": false, "nearest_atoms_Å": {"N": [2.17, 2.2, 2.23, 2.28]}, "guest_off_its_site_Å": 0.05, "largest_move_of_a_host_atom_Å": 0.29, "percent_of_the_trapped_carrier_on_the_guest": 3}, "0": {"nearest_atoms_Å": {"N": [2.19, 2.19, 2.23, 2.29]}, "guest_off_its_site_Å": 0.08, "largest_move_of_a_host_atom_Å": 0.3, "the_cell's_moment_μB": 0, "highest_filled_orbital": {"eV": 0.0, "percent_on_the_guest": 0}, "lowest_empty_orbital": {"eV": 3.72, "percent_on_the_guest": 7}}}}, "HSE06": {"moments_and_shares": "Hirshfeld's and Voronoi's, in our DFT code", "nearest_atoms_of_the_replaced_atom_Å": {"N": [1.91, 1.93, 1.93, 2.07]}, "by_charge": {"+1": {"is_settled": false, "nearest_atoms_Å": {"N": [2.19, 2.22, 2.25, 2.29]}, "guest_off_its_site_Å": 0.06, "largest_move_of_a_host_atom_Å": 0.31, "the_cell's_moment_μB": 1, "moment_on_the_guest_μB": 0.01, "highest_filled_orbital": {"eV": -0.02, "percent_on_the_guest": 0}, "lowest_empty_orbital": {"eV": 1.18, "percent_on_the_guest": 2}}, "0": {"is_settled": false, "nearest_atoms_Å": {"N": [2.2, 2.2, 2.23, 2.3]}, "guest_off_its_site_Å": 0.08, "largest_move_of_a_host_atom_Å": 0.31, "the_cell's_moment_μB": 0, "highest_filled_orbital": {"eV": 0.01, "percent_on_the_guest": 0}, "lowest_empty_orbital": {"eV": 4.5, "percent_on_the_guest": 4}}}}, "DD-RSH-CAM": {"moments_and_shares": "Hirshfeld's and Voronoi's, in our DFT code", "nearest_atoms_of_the_replaced_atom_Å": {"N": [1.91, 1.93, 1.93, 2.07]}, "by_charge": {"+1": {"is_settled": false, "nearest_atoms_Å": {"N": [2.19, 2.21, 2.25, 2.29]}, "guest_off_its_site_Å": 0.06, "largest_move_of_a_host_atom_Å": 0.31, "the_cell's_moment_μB": 1, "moment_on_the_guest_μB": 0.0, "highest_filled_orbital": {"eV": -0.03, "percent_on_the_guest": 0}, "lowest_empty_orbital": {"eV": 2.02, "percent_on_the_guest": 2}}, "0": {"is_settled": false, "nearest_atoms_Å": {"N": [2.21, 2.21, 2.24, 2.31]}, "guest_off_its_site_Å": 0.09, "largest_move_of_a_host_atom_Å": 0.32, "the_cell's_moment_μB": 0, "highest_filled_orbital": {"eV": 0.01, "percent_on_the_guest": 0}, "lowest_empty_orbital": {"eV": 5.11, "percent_on_the_guest": 3}}}}}, "structure": {"host": {"relaxed_in": "r²SCAN", "relaxed_by": "our DFT code", "cell": {"a": 11.845, "b": 3.271, "c": 5.736, "beta": 118.34}, "sites": [["Y", "2a", 0, 0, 0], ["Al", "2a", 0.2359, 0, 0.8852], ["Al", "2a", 0.4979, 0, 0.4855], ["Al", "2a", 0.7508, 0, 0.414], ["N", "2a", 0.053, 0, 0.6809], ["N", "2a", 0.3036, 0, 0.2896], ["N", "2a", 0.5731, 0, 0.2669], ["N", "2a", 0.7878, 0, 0.784]], "starting_structure": "an ordered model of a disordered alloy, made by putting other elements into a structure from the Materials Project or the Crystallography Open Database and relaxing it with the learned potential PET-OMat"}, "defect_in_r²SCAN": {"supercell_vectors_Å": [[0.0, -9.812, 0.0], [9.133, 0.0, 5.029], [-8.634, -4.906, 5.067]], "the_16_nearest_atoms_from_the_guest_by_charge_Å": {"+1, not settled": [["N", 1.06, 1.79, -0.61], ["N", -1.87, -0.01, -1.17], ["N", 1.02, -1.86, -0.69], ["N", -0.29, -0.02, 2.26], ["Al", -1.87, -1.67, -2.06], ["Al", -1.83, 1.63, -2.12], ["Al", 0.04, 3.28, -0.09], ["Y", -3.25, -0.01, 0.55], ["Al", 1.52, 1.67, -2.46], ["N", -0.18, -1.64, -2.94], ["Al", -0.01, -3.37, -0.08], ["Al", -1.24, 1.61, 2.71], ["Y", 2.88, -1.7, 0.54], ["Al", -1.26, -1.65, 2.68], ["Al", 1.49, -0.02, 3.07], ["Y", 2.94, 1.65, 0.55]], "0": [["N", 1.03, 1.83, -0.64], ["N", 1.03, -1.83, -0.64], ["N", -1.87, 0.0, -1.21], ["N", -0.34, 0.0, 2.26], ["Al", -1.84, -1.65, -2.15], ["Al", -1.84, 1.65, -2.15], ["Y", -3.26, 0.0, 0.5], ["Al", -0.01, 3.31, -0.11], ["Al", -0.01, -3.31, -0.11], ["Al", 1.47, 1.68, -2.48], ["Al", 1.47, -1.69, -2.48], ["Al", 1.46, 0.0, 3.03], ["Al", -1.3, -1.63, 2.67], ["Al", -1.3, 1.63, 2.67], ["Y", 2.9, 1.67, 0.51], ["Y", 2.9, -1.68, 0.52]]}}}, "notes": {"on all the methods": ["Charges from +2 to −2 were calculated, in a supercell of 72 atoms whose images lie 9.8 Å apart. There, at one mean-value k-point, away from Γ, VASP relaxed 83 defect structures with PBEsol, and then, with r²SCAN, the best at each charge that the defect held. A relaxation stops, often at its first step in the second functional, once it is predicted to gain under 4 meV more in the first or 8 meV in the second (16 after its first step), and that gain is counted. One that runs out of steps may have up to 50 meV left. The size correction (after Kumagai and Oba) uses a static permittivity of 9.7 to 11.6 by axis. Of the structures in PBEsol, 4 began from random distortions on the reported site, at a charge of 0. Where PBEsol left other forms near the best there, the lowest few were relaxed in r²SCAN too. Last, two in PBEsol began from the best structure of a nearby charge. That stage found no clearly lower state that is counted. Each of three sites of Al had its own search through the charges. The numbers here are for the site Al1, on which the defect costs least in r²SCAN, to within 0.1 eV, in mid-gap.", "The 4f electrons of Er are held in the core, so any band edge, level or trapping that they would bring is left out.", "The levels on the other sites are only for information, and are from r²SCAN's energies in the first supercell, counted from HSE06's valence-band top. On Al3 it costs 0.03 eV more in mid-gap, and has no level in the gap. On Al2 it costs 0.42 eV more in mid-gap, and has (+1/0) at 0.27 eV.", "An electron that might trap itself beside it wasn't sought.", "Only the nearest neighbours are listed, so longer bonds may be left out.", "An element's sites are numbered in the order in which the structure lists them.", "Every value leaves out spin–orbit coupling, which in r²SCAN hardly changes the host's gap.", "The host was relaxed with its symmetry kept. On a coarser k-mesh that both codes took, VASP's gap with the supercell's PAW files differs from our DFT code's in HSE06 by −0.021 eV (−0.6%), and in DD-RSH-CAM by −0.032 eV (−0.8%).", "DD-RSH-CAM's share of exact exchange comes from the electronic permittivity in r²SCAN, and wasn't made self-consistent. Fitted to the screening in the random-phase approximation on r²SCAN's bands, its inverse range is 1.39 Å⁻¹.", "The search can still miss a lower structure. In 91 settled defects of a random sample, twelve further random starting structures at each charge that they held lowered the least energy at some Fermi level by over 0.1 eV in 11, in r²SCAN's first supercell. The median of those falls was 0.4 eV (17% of the gap), and the largest 1.9 eV. Counting unstable charges too, 27 of 424 states fell by over 0.1 eV. This record's values include no such further random structures.", "To scale any error here, 0.1 eV is 2.7% of this crystal's gap in HSE06. The tests and other runs of ours that the methods' notes cite mostly used earlier builds of the programs."], "on r²SCAN": ["Aligned by the mean electrostatic potential, HSE06's valence-band top lies 0.67 eV below r²SCAN's, and its conduction-band bottom 0.05 eV above r²SCAN's, whose gap is 2.99 eV with the supercell's settings. Unless it is said below, a deep level stays put while those edges move, so its depth changes by that edge's shift.", "With r²SCAN, VASP also relaxed the states that are stable or nearly so in a larger supercell, of 144 atoms whose images lie 12.4 Å apart, and corrected them likewise. That changed their energies by −0.02 eV at +1 with the hole trapped and −0.03 eV at 0. The results include those changes, while the structures and the relaxation that follows a capture are the first cell's. Any other charge takes the change of the nearest one that was repeated without a trapped carrier. Counting from the valence-band top, the first cell alone gave (+1/0) at 0.17 eV. Not all of that is settled.", "At a charge of 0, it has 4 N at 2.19 to 2.29 Å, where Al had 4 N at 1.91 to 2.06 Å. At a charge of +1 the defect has the localised hole. It is shared by two N, which close from 2.85 to 2.56 Å and hold 28% of its orbital each.", "The following capture's numbers are only for information, and aren't settled, since the energy of one of its two charges isn't. At a charge of +1 the defect can capture an electron from the conduction-band bottom, which frees 3.55 eV. The atoms then move, by 2.0 amu^½ Å in mass-weighted distance, and give 0.72 eV to phonons, so the emission peaks at 2.83 eV. Of that relaxation, 0.18 eV is the correction for the cell's size, mostly for the ions' polarisation beyond it. The motion and its forces are only those within the cell. By the forces that set off that motion, the phonons' mean energy is 65 meV, and so the Huang–Rhys factor is 11. That makes the band 0.51 eV wide at half its height in the cold, and 0.55 eV at 300 K. The two states' parabolas cross 2.8 eV up, which is the classical barrier to capture without light. Any error in HSE06's gap passes into these energies.", "A hole traps itself beside it by 0.16 eV, and in the perfect crystal by perhaps 0.18 eV, so the defect hardly binds it, and the energy and levels at a charge of +1 aren't counted.", "These numbers aren't settled, and are only for information. With the Fermi level at the valence-band top, the formation energy came out at 1.03 eV at a charge of +2 and −0.57 eV at +1. A localised carrier's energy is from an orbital of the distorted cell without it, and moves with its band edge from r²SCAN to HSE06. Counted from the valence-band top, the runs put the level (+1/0) at 0.16 eV.", "With the Fermi level at the valence-band top, the formation energy is 8.31 eV at a charge of −2. By these runs that charge is never stable, and in a larger cell the defect may not keep it.", "In GaN, two holes that spread as far over their neighbours as this one still came out about 0.2 eV too deep, or 6% of its gap, in the larger supercell. HSE06 often makes so wide a gap too narrow, by a few tenths of an eV or, in the widest, by over 2 eV, so levels may lie further from one edge or both than is given, and one just inside the true gap may be missed. The edges' error also passes into the formation energies of charged states, and of those with a shallow or localised carrier.", "The formation energies count from the elements at 0 K, and not from a real growth, since a compound that limits that is held out so that predictions can be checked on it. So they don't tell how readily the defect forms, and may be below zero."], "on HSE06": ["Our DFT code then relaxed the perfect cell and seven of the defect's structures in HSE06, on the same lattice. The perfect cell's atoms moved by up to 0.01 Å, which gained 0.02 eV, and the defect's structures were given the same moves beforehand. The valence-band top and the gap of 3.73 eV are HSE06's by our DFT code for the crystal's own cell, whose atoms were relaxed likewise, but on a k-mesh and with its symmetry kept. That widened the gap by 0.02 eV.", "The study in r²SCAN has these doubts. A hole traps itself beside it by 0.16 eV, and in the perfect crystal by perhaps 0.18 eV, so the defect hardly binds it, and the energy and levels at a charge of +1 aren't counted. The hybrid started only from its structures and what those became in the other hybrid, so a level beside a charge of +1 isn't settled here either.", "At each structure's end our DFT code searched for a lower electronic state, with the net spin free. The atoms were held in that search, so it can miss a state that is lower only once they have moved. For the states that count it found none more than 0.03 eV lower.", "At a charge of −2 the defect was also relaxed from the structure and spin that it has in DD-RSH-CAM, which gave the state that counts, whose gain on relaxing is from there.", "With r²SCAN, VASP also relaxed the states that are stable or nearly so in a larger supercell, of 144 atoms whose images lie 12.4 Å apart, and corrected them likewise. That changed their energies by −0.02 eV at +1 and −0.03 eV at 0. HSE06 wasn't run in that cell, and its energies at those charges are given the same changes. Any other charge takes the change of the nearest one that was repeated without a trapped carrier. Where its own hole is spread and not trapped, that state takes the change of the one without it.", "As the Fermi level rises through the gap, the defect's charge seems to go from +1 to 0. (+1/0) isn't settled, and came out 0.06 eV above the valence-band top and 3.67 eV below the conduction-band bottom. No negative state was found to be stable in the gap (though the crossing (0/−1) lies only 0.45 eV inside the conduction band).", "Counting from the valence-band top, the study from r²SCAN's energies, in HSE06's gap of 3.71 eV on r²SCAN's structure, has (+1/0) at 0.16 eV. That study's energy at a charge of +1 isn't plain r²SCAN's, whose self-interaction tends to spread a carrier. The trapped hole's energy is taken from its orbital, as calculated in the same structure without that carrier. Not all of that study's levels are settled.", "At a charge of 0, it has 4 N at 2.20 to 2.30 Å, where Al had 4 N at 1.91 to 2.07 Å. At a charge of +1, with one unpaired electron and 75% of the atoms' spin on two N, it has 4 N at 2.19 to 2.29 Å, where Al had 4 N at 1.91 to 2.07 Å.", "At a charge of −2 it can rearrange, but the best such structure that was found misses being stable by 0.48 eV where it comes nearest: it has 4 N at 2.17 to 2.38 Å, where Al had 4 N at 1.91 to 2.07 Å, and one N atom has moved 1.1 Å away from the defect's site.", "The defect's own relaxation in HSE06 gained 0.02 eV at +2, 0.02 eV at +1, 0.01 eV at 0, 0.01 eV at −1 and 0.02 eV at −2.", "HSE06 often makes so wide a gap too narrow, by a few tenths of an eV or, in the widest, by over 2 eV, so levels may lie further from one edge or both than is given, and one just inside the true gap may be missed.", "The search can miss holes that are trapped on separate anions, and the hybrid was given a further start for them only where its notes say so, on one choice of atoms. So a state with several holes may lie lower than any here, by some tenths of an eV or more, which would move or add levels on the valence band's side."], "on DD-RSH-CAM": ["Our DFT code then relaxed the perfect cell and six of the defect's structures in DD-RSH-CAM, on the same lattice. The perfect cell's atoms moved by up to 0.01 Å, which gained 0.03 eV, and the defect's structures were given the same moves beforehand. The valence-band top and the gap of 4.26 eV are DD-RSH-CAM's by our DFT code for the crystal's own cell, whose atoms were relaxed likewise, but on a k-mesh and with its symmetry kept. That widened the gap by 0.04 eV. DD-RSH-CAM's share of exact exchange falls from 100% at short range to 20% at long range, which is the inverse of the crystal's electronic permittivity, and is half way between at 0.3 Å.", "The study in r²SCAN has these doubts. A hole traps itself beside it by 0.16 eV, and in the perfect crystal by perhaps 0.18 eV, so the defect hardly binds it, and the energy and levels at a charge of +1 aren't counted. The hybrid started only from its structures, so a level beside a charge of +1 isn't settled here either.", "At each structure's end our DFT code searched for a lower electronic state, with the net spin free. The atoms were held in that search, so it can miss a state that is lower only once they have moved. For the states that count it found none more than 0.03 eV lower.", "With r²SCAN, VASP also relaxed the states that are stable or nearly so in a larger supercell, of 144 atoms whose images lie 12.4 Å apart, and corrected them likewise. That changed their energies by −0.02 eV at +1 and −0.03 eV at 0. DD-RSH-CAM wasn't run in that cell, and its energies at those charges are given the same changes. Any other charge takes the change of the nearest one that was repeated without a trapped carrier. Where its own hole is spread and not trapped, that state takes the change of the one without it.", "As the Fermi level rises through the gap, the defect's charge seems to go from +1 to 0. (+1/0) isn't settled, and came out 0.52 eV above the valence-band top and 3.74 eV below the conduction-band bottom. No negative state was found to be stable in the gap (though the crossing (0/−2) lies only 0.08 eV inside the conduction band).", "Counting from the valence-band top, the study from r²SCAN's energies, in HSE06's gap of 3.7 eV, has (+1/0) at 0.16 eV. That puts (+1/0) 3.55 eV below HSE06's conduction-band bottom. That study's energy at a charge of +1 isn't plain r²SCAN's, whose self-interaction tends to spread a carrier. The trapped hole's energy is taken from its orbital, as calculated in the same structure without that carrier. Not all of that study's levels are settled.", "At a charge of 0, it has 4 N at 2.21 to 2.31 Å, where Al had 4 N at 1.91 to 2.07 Å. At a charge of +1, with one unpaired electron and 79% of the atoms' spin on two N, it has 4 N at 2.19 to 2.29 Å, where Al had 4 N at 1.91 to 2.07 Å.", "At a charge of −2 it can rearrange, but the best such structure that was found misses being stable by 0.17 eV where it comes nearest: it has 4 N at 2.19 to 2.39 Å, where Al had 4 N at 1.91 to 2.07 Å, and one N atom has moved 1.1 Å away from the defect's site.", "The defect's own relaxation in DD-RSH-CAM gained 0.05 eV at +2, 0.03 eV at +1, 0.02 eV at 0, 0.02 eV at −1 and 0.68 eV at −2.", "The following capture's numbers are only for information, and aren't settled, since its level isn't. At a charge of +1 the defect can capture an electron from the conduction-band bottom, which frees 3.74 eV. The atoms then move, by 2.2 amu^½ Å in mass-weighted distance, and give 0.89 eV to phonons, so the emission peaks at 2.85 eV. Of that relaxation, 0.19 eV is the correction for the cell's size, mostly for the ions' polarisation beyond it. The motion and its forces are only those within the cell. By the forces that set off that motion, the phonons' mean energy is 67 meV, and so the Huang–Rhys factor is 13. That makes the band 0.57 eV wide at half its height in the cold, and 0.62 eV at 300 K. The two states' parabolas cross 2.3 eV up, which is the classical barrier to capture without light. Any error in DD-RSH-CAM's gap passes into these energies.", "The search can miss holes that are trapped on separate anions, and the hybrid was given a further start for them only where its notes say so, on one choice of atoms. So a state with several holes may lie lower than any here, by some tenths of an eV or more, which would move or add levels on the valence band's side."]}, "run_times": ["HSE06 single point, with a search for lower states, in our DFT code (72 atoms): 175 s on 8 vCPUs (AMD EPYC).", "HSE06 relaxation, with a search for lower states, in our DFT code, 8 runs (72 atoms): 117 to 2,072 s each on 8 vCPUs (AMD EPYC, Intel Xeon).", "HSE06 band edges of the host in our DFT code (8 atoms): 15 s on 16 vCPUs (AMD EPYC).", "HSE06 relaxation of the host's own cell in our DFT code (8 atoms): 34 s on 8 vCPUs (AMD EPYC).", "HSE06 band edges of the host in our DFT code (8 atoms): 35 s on 8 vCPUs (Intel Xeon).", "DD-RSH-CAM single point, with a search for lower states, in our DFT code, 2 runs (72 atoms): 143 to 261 s each on 8 vCPUs (AMD EPYC, Intel Xeon).", "DD-RSH-CAM relaxation, with a search for lower states, in our DFT code, 8 runs (72 atoms): 179 to 1,475 s each on 8 vCPUs (AMD EPYC, Intel Xeon).", "DD-RSH-CAM band edges of the host in our DFT code (8 atoms): 25 s on 16 vCPUs (AMD EPYC).", "DD-RSH-CAM relaxation of the host's own cell in our DFT code (8 atoms): 42 s on 8 vCPUs (AMD EPYC).", "DD-RSH-CAM band edges of the host in our DFT code (8 atoms): 39 s on 8 vCPUs (AMD EPYC).", "HSE06 single point of a reference in our DFT code, 2 runs (1 to 2 atoms): 12 to 49 s each on 8 vCPUs (AMD EPYC).", "r²SCAN single point, with a search for lower states, in our DFT code, 3 runs (72 atoms): 29 to 103 s each on 8 vCPUs (AMD EPYC, Intel Xeon).", "r²SCAN single point of a reference in our DFT code, 2 runs (1 to 2 atoms): 3 to 5 s each on 8 vCPUs (AMD EPYC)."]}